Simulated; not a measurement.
{"formula": "K3Hg2ZnF9", "space_group": "P-3m1", "property": "relaxed structure and formation energy", "method": {"name": "r²SCAN", "program": "dft", "known_error": "On oxides and halides in our tests, it missed measured formation enthalpies by 0.07 eV per atom and volumes by 1% on average. Its competing phases and elements may have used any of our builds. Put on one zero, their energies agreed within 0.13 meV per atom in nine of ten, but about one magnetic run in fifty ended in another state."}, "notes": ["A learned potential took the relaxation's first steps, and DFT finished it. No distortion of lower symmetry was looked for, except any that an order of spins or orbitals brings, so the crystal may be unstable against one.", "The values with spin–orbit coupling rest on a further run, with no atom moved. All the others leave it out.", "The hull is built from a list of measured and predicted phases of these elements, in the same method. Most of those were relaxed by a learned potential and then loosely by DFT, which in a few left the potential's cell as it was.", "A label such as K1 counts that element's sites, in the structure's order.", "The formation energy is relative to bcc K, solid Hg, hcp Zn and F₂ molecules.", "Our list of phases has no other structure of this formula, so none was compared.", "The gap of a halide in r²SCAN is typically 25 to 35% too narrow, by our tests."], "values": {"formation_energy_eV_per_atom": -2.359, "energy_above_hull_meV_per_atom": 38, "cohesive_energy_eV_per_atom": 3.22, "band_gap_eV": 1.78, "gap_is_direct": false, "least_direct_gap_eV": 2.18, "density_g_per_cm3": 5.07, "volume_Å3_per_atom": 16.48, "magnetic_order": "none", "formation_energy_with_spin_orbit_eV_per_atom": -2.351, "band_gap_with_spin_orbit_eV": 1.7, "least_direct_gap_with_spin_orbit_eV": 2.09, "dimensions_of_bonding": 3, "is_polar": false, "nearest_neighbours_Å": {"Zn–F": 2.01, "Hg–F": 2.26, "K–F": 3.03}, "neighbours": {"K1": "12 F (6 at 3.08 and 6 at 3.09 Å) [KF₁₂ cuboctahedron]", "K2": "12 F (3 at 3.03, 6 at 3.08 and 3 at 3.12 Å) [KF₁₂ cuboctahedron]", "Hg": "6 F at 2.26 Å [HgF₆ octahedron, angles 86 to 94°]", "Zn": "6 F at 2.01 Å [ZnF₆ octahedron]", "F1": "2 Hg at 2.26 Å (180° apart) and 4 K (2 at 3.03 and 2 at 3.08 Å)", "F2": "1 Zn at 2.01 Å, 1 Hg at 2.26 Å (Zn–F–Hg 177°) and 4 K (2 at 3.08, 1 at 3.09 and 1 at 3.12 Å)"}, "shortest_distances_of_other_pairs_Å": {"K–Hg": 3.68, "K–Zn": 3.77}, "lowest_mixture_of_other_formulas": [{"formula": "KHgF3", "space_group": "Pmma", "share_of_atoms": 0.667, "formation_energy_eV_per_atom": -2.177, "structure_is_from": "Alexandria"}, {"formula": "KZnF3", "space_group": "Pm-3m", "share_of_atoms": 0.333, "formation_energy_eV_per_atom": -2.836, "structure_is_from": "the Materials Project"}], "energy_above_that_mixture_meV_per_atom": 38}, "structure": {"cell": {"a": 6.154, "c": 7.537}, "sites": [["K", "1a", 0, 0, 0], ["K", "2d", "1/3", "2/3", 0.3261], ["Hg", "2d", "1/3", "2/3", 0.8144], ["Zn", "1b", 0, 0, 0.5], ["F", "3e", 0.5, 0, 0], ["F", "6i", 0.1541, 0.8459, 0.6533]], "relaxed_in": "r²SCAN", "before_relaxation": {"source": "a calculated one from the Alexandria database", "space_group": "P-3m1", "cell": {"a": 6.269, "c": 7.676}, "sites": [["K", "1a", 0, 0, 0], ["K", "2d", "1/3", "2/3", 0.3256], ["Hg", "2d", "1/3", "2/3", 0.8151], ["Zn", "1b", 0, 0, 0.5], ["F", "3e", 0.5, 0, 0], ["F", "6i", 0.1546, 0.8454, 0.6533]]}}, "notes_on_the_results": {"notes": ["Through its 6 F, Hg shares corners with 3 Hg (Hg–F–Hg 180°) and 3 Zn. Through its 6 F, Zn shares corners with 6 Hg. That count leaves out K.", "No moments survive from a start with parallel spins.", "The band gap is indirect, from A to Γ. The least direct gap lies at a point near k = (0.07, 0, 0.14). Here k is in the reciprocal axes of the conventional cell."]}, "run_times": {"relaxation_and_ground_state": ["The learned potential PET-MAD, first guess at the structure, which DFT may not use (15 atoms): 16 s on 4 vCPUs (AMD EPYC).", "r²SCAN single point, 3 runs (15 atoms): from 7 s (36 k-points) to 13 s (36 k-points, spin-polarised) on 4 vCPUs (Intel Xeon), summing to 32 s.", "r²SCAN relaxation (15 atoms, 36 k-points, 3 steps): 13 s on 4 vCPUs (Intel Xeon).", "r²SCAN single point with band energies, 4 runs (15 atoms, 36 k-points): from 10 s (bands at 18 k-points) to 22 s (bands at 38 k-points) on 4 vCPUs (Intel Xeon), summing to 54 s.", "r²SCAN+SOC single point with band energies (15 atoms, 36 k-points, bands at 9 k-points): 10 s on 16 vCPUs (Intel Xeon).", "Together these used 10 vCPU-minutes."]}}